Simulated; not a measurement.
{"formula": "Tl2Te3", "space_group": "C2/c", "property": "Seebeck coefficient against doping and temperature", "of": {"carriers": "electrons"}, "method": {"name": "Boltzmann equation at a constant relaxation time, on HSE06's bands with spin–orbit coupling, as our own script fitted them to its levels and r²SCAN's", "program": "The DFT code and BoltzTraP2 26.3.1", "known_error": "In our tests on 16 doped crystals with gaps under 1 eV in r²SCAN, it missed 66 measured coefficients by 20 μV/K in the median, and nine in ten by under 70."}, "notes": ["BoltzTraP2 interpolated the bands from 646 k-points that symmetry leaves distinct, and misses further points near the edges by about 7 meV.", "Each mass is that of one parabolic band with as many electrons and the same conductivity or Seebeck coefficient. Those are of the electrons alone, and count the undoped crystal's own among them.", "The values without an axis are for grains of all orientations side by side. In so low a symmetry the axes are the conductivity's principal ones, which are found anew at each doping and temperature.", "While one sign of carrier conducts, the coefficient depends on how the relaxation time changes with energy, and not on its length. The second set of values has scattering in proportion to the density of states, which in doped crystals missed measurements by more, nearly always falling short, and sometimes had the wrong sign.", "Doping only moves the Fermi level in the static crystal's bands, which is crude at 10²¹ per cm³. Phonon drag and polarons are left out, and whether the crystal can be so doped or so heated isn't calculated.", "The remaining notes are on the crystal's structure and ground state.", "Without spin–orbit coupling, a narrow gap in r²SCAN+rVV10 of a compound of Sb, Te, Hg or Tl can be too wide as well as too narrow.", "With spin–orbit coupling a gap in r²SCAN+rVV10 is usually too narrow, so it needn't be nearer the real one than the gap without."], "caution": "Some of these results are doubtful; see the notes after them.", "structure": {"cell": {"a": 13.274, "b": 6.563, "c": 7.997, "beta": 106.7}, "sites": [["Tl", "8f", 0.107, 0.1559, 0.4493], ["Te", "4e", 0, 0.6389, 0.25], ["Te", "8f", 0.1822, 0.3557, 0.0786]], "relaxed_in": "r²SCAN+rVV10", "starting_structure": "a calculated one from the Materials Project"}, "values": {"net_doping_per_cm3": [1e+18, 1e+19, 1e+20, 1e+21], "seebeck_coefficient_microvolt_per_K": {"300 K": [-386, -197, -86, -32], "600 K": [-507, -317, -167, -57], "900 K": [-358, -391, -224, -76]}, "seebeck_coefficient_with_scattering_by_density_of_states_microvolt_per_K": {"300 K": [-334, -149, -3, -3], "600 K": [-418, -224, -58, -8], "900 K": [-370, -284, -110, -14]}, "seebeck_coefficient_by_axis_microvolt_per_K": {"best conducting": {"300 K": [-385, -196, -77, -29], "600 K": [-498, -307, -155, -53], "900 K": [-434, -382, -211, -72]}, "second": {"300 K": [-383, -194, -80, -40], "600 K": [-497, -306, -154, -69], "900 K": [-356, -376, -209, -91]}, "third": {"300 K": [-406, -219, -135, -28], "600 K": [-566, -384, -225, -50], "900 K": [-189, -438, -273, -68]}}, "conductivity_over_relaxation_time_1e18_per_ohm_m_s": {"300 K": [0.13, 1.3, 11, 80], "600 K": [0.12, 1.2, 10, 73], "900 K": [0.23, 1.0, 9.2, 65]}, "conductivity_over_relaxation_time_by_axis_1e18_per_ohm_m_s": {"best conducting": {"300 K": [0.25, 2.4, 20, 120], "600 K": [0.21, 2.1, 18, 110], "900 K": [0.36, 1.7, 15, 96]}, "second": {"300 K": [0.11, 1.1, 9.0, 73], "600 K": [0.096, 0.94, 8.0, 66], "900 K": [0.17, 0.78, 6.8, 58]}, "third": {"300 K": [0.037, 0.38, 4.8, 51], "600 K": [0.047, 0.47, 5.6, 47], "900 K": [0.16, 0.57, 5.8, 42]}}, "undoped_seebeck_coefficient_microvolt_per_K": {"600 K": -292, "900 K": -250}, "undoped_seebeck_coefficient_with_scattering_by_density_of_states_microvolt_per_K": {"600 K": -486, "900 K": -350}, "undoped_seebeck_coefficient_by_axis_microvolt_per_K": {"best conducting": {"600 K": -483, "900 K": -367}, "second": {"600 K": -340, "900 K": -30}, "third": {"600 K": 156, "900 K": -256}}, "undoped_conductivity_over_relaxation_time_1e18_per_ohm_m_s": {"600 K": 0.0099, "900 K": 0.19}, "undoped_conductivity_over_relaxation_time_by_axis_1e18_per_ohm_m_s": {"best conducting": {"600 K": 0.015, "900 K": 0.27}, "second": {"600 K": 0.0077, "900 K": 0.15}, "third": {"600 K": 0.0072, "900 K": 0.14}}, "undoped_carriers_of_each_sign_per_cm3": {"600 K": 6e+16, "900 K": 1.4e+18}, "fermi_level_above_the_conduction_band_bottom_eV": {"300 K": [-0.05, 0.02, 0.15, 0.39], "600 K": [-0.16, -0.04, 0.12, 0.38], "900 K": [-0.26, -0.13, 0.07, 0.36]}, "conductivity_mass_in_electron_masses": {"300 K": [0.21, 0.21, 0.25, 0.35], "600 K": [0.24, 0.24, 0.27, 0.38], "900 K": [0.28, 0.28, 0.3, 0.43]}, "seebeck_mass_in_electron_masses": {"300 K": [0.43, 0.44, 0.65, 1.1], "600 K": [0.57, 0.58, 0.77, 0.97], "900 K": [0.74, 0.75, 0.84, 0.88]}, "highest_power_factor_over_relaxation_time_1e10_W_per_m_K2_s": {"300 K": 14, "600 K": 39, "900 K": 59}, "doping_at_that_power_factor_per_cm3": {"300 K": 3e+20, "600 K": 4e+20, "900 K": 3e+20}, "seebeck_coefficient_at_that_power_factor_microvolt_per_K": {"300 K": -67, "600 K": -111, "900 K": -146}, "with_a_coefficient_of_at_least_100_microvolt_per_K": {"highest_power_factor_over_relaxation_time_1e10_W_per_m_K2_s": {"300 K": 6.0}, "doping_at_that_power_factor_per_cm3": {"300 K": 5e+19}, "seebeck_coefficient_at_that_power_factor_microvolt_per_K": {"300 K": -101}}, "gap_of_these_bands_eV": 0.68}, "ground_state": {"method": "r²SCAN+rVV10", "program": "dft", "energy_above_hull_meV_per_atom": 0, "magnetic_order": "none"}, "notes_on_the_results": {"notes": ["The bands are r²SCAN's, corrected by a fit to HSE06's own levels at 36 k-points. Near the edges the fit misses a point that is left out of it by about 6 meV, on average.", "The bands have a gap of 0.68 eV, against a gap of 0.53 eV in r²SCAN with spin–orbit coupling. HSE06 was made self-consistent on a thin k-mesh, which can widen a narrow gap by about 0.05 eV.", "Within 0.3 eV of their bottom, the conduction bands have minima at a point near k = (0.93, 0, −0.23) (2 valleys), at the zone-boundary point k = (0.5, 0.5, −0.5) (2 valleys, 0.15 eV higher) and at a point near k = (0.27, 0, 0.19) (2 valleys, 0.17 eV higher). Here k is in the reciprocal axes of the conventional cell. Valleys with a barrier of under 15 meV between them count as one.", "The undoped crystal's own electrons and holes change the coefficient by 10 μV/K or more up to 10¹⁸ per cm³ at 900 K, and the second set's often at heavier doping and lower temperature too. Those values hang on the gap, and on giving electrons and holes the same relaxation time.", "The undoped values hang on the gap, and the coefficient above all on the assumption that electrons and holes have the same relaxation time. At 600 K they hold only for a perfect crystal, since a real one's defects can outnumber so few carriers. At 300 K the gap is too wide for the sums to give them.", "The highest power factor is sought among the dopings of 10¹⁷ to 10²¹ per cm³ that give the coefficient the carriers' own sign, and leave the Fermi level within 0.5 eV of the gap. At 300 K its coefficient is under 100 μV/K in size, so the carriers' own conduction of heat would leave a poor thermoelectric.", "The remaining notes are on the crystal's structure and ground state.", "Only estimates put some other structures of this formula higher, so one may still be lower. They rest partly on a stored DFT result in the DFT code's r²SCAN, shifted by a fit to the scale of the DFT code's r²SCAN+rVV10, and partly on a structure that a learned potential relaxed, and DFT didn't."]}, "run_times": {"this_property": ["r²SCAN single point, 2 runs (10 atoms): 7 s (30 k-points) and 18 s (120 k-points) on 4 vCPUs (AMD EPYC).", "r²SCAN single point with band energies, 3 runs (10 atoms, 72 k-points): from 10 s (bands at 58 k-points) to 13 s (bands at 113 k-points) on 16 vCPUs (AMD EPYC), summing to 33 s.", "r²SCAN single point with band energies (10 atoms, 72 k-points, bands at 15 k-points): 18 s on 4 vCPUs (AMD EPYC).", "r²SCAN+SOC single point with band energies, 11 runs (10 atoms, 72 k-points): from 15 s (bands at 6 k-points) to 57 s (bands at 101 k-points) on 16 vCPUs (AMD EPYC), summing to 6.7 min.", "Gaussian-process model of a hybrid's correction to the bands, 3 runs: 2 to 3 s each on 4 vCPUs (AMD EPYC), summing to 8 s.", "HSE06+SOC single point with band energies, 3 runs (10 atoms, 15 k-points, light settings): from 65 s (bands at 12 k-points) to 71 s (bands at 9 k-points) on 32 vCPUs (AMD EPYC), summing to 3.4 min.", "BoltzTraP2, band interpolation and Boltzmann transport (10 atoms, 9 bands, 646 irreducible k-points): 23 s on 4 vCPUs (AMD EPYC).", "BoltzTraP2, band interpolation and search for valleys (10 atoms, 9 bands, 646 irreducible k-points): 18 s on 4 vCPUs (AMD EPYC).", "Together these used 3.8 vCPU-hours."]}}